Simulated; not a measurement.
{"material": "amorphous SiO₂/largely crystalline HfO₂ with an oxide layer of 75% Sc and 25% Ag", "family": "dipole layers between amorphous silica and largely crystalline hafnia", "design": {"dopant": "Sc", "codopant": "Ag", "share": 25}, "added_cations_1e14_per_cm2": {"Ag": 1.81, "Sc": 5.44}, "method": "Learned potentials made this structure. NEP89 quenched the two films, and PET-MAD relaxed them, and then, with every mass set to 25 u, melted the middle of the stack at 5000 K, held it at 3200 K for 4.5 ps, cooled it to 1400 K in 9 ps and then to 100 K, and relaxed it. r²SCAN at 500 eV (PAW, Γ point, dipole correction) then relaxed it for up to 12 steps, towards 0.12 eV/Å. Atoms tagged 0 stayed where the potentials put them, and those tagged 2 moved as one body. The undoped stacks' and crystalline oxides' values were calculated beforehand in the DFT code, with the same PAW files. A threshold shift is the vacuum step of a blank, which is the same stack with a layer of HfO₂, less this stack's.", "check_against_measurements": "This method missed its check: for six elements, differences between mean shifts were 0.32 V off, where 0.25 was allowed and predicting no change gives 0.44. That supports a large change's direction, and not its size. The other quantities are unchecked. No measured shift was compared for Ag. Measured with Sc alone, in other stacks: −0.05 V for a whole film of its oxide, with fixed charge taken out (Adachi et al., ECS Transactions 11(4), 157, 2007).", "limits": "There is no silicon channel, gate metal or fixed charge, and the layer was put at the interface by hand. The potentials have no explicit long-range electrostatics. PET-MAD's energies favour large dipoles more than r²SCAN's do, so it probably exaggerates differences between layers. The slab's free faces can set its gap. The melt's height is fixed by an assumed volume for each oxide, which the added thickness mostly repeats.", "note": "This is one small glass. Its step scatters from glass to glass by 0.6 to 1.2 V, depending on the layer, so only the mean of many is a prediction. A state's shares are as the DFT code divides it among the atoms, and another division would give other shares.", "zero_of_the_shifts": "The blank only adds HfO₂ to HfO₂, which should shift nothing, yet its vacuum step lies 0.26 ± 0.05 V from that of the stack with no layer, for an unknown cause. So the zero of these shifts is unsure by about that much, and those from the blank were mostly more negative than the measured ones.", "threshold_shift_of_all_cells_V": {"mean": -0.388, "standard_error": 0.074, "cells": 125, "mean_from_the_stack_with_no_layer": -0.122}, "r2SCAN": {"vacuum_step_hafnia_less_silica_eV": -1.346, "slab_gap_eV": 3.313, "highest_filled_state_shares": {"O": 0.41, "Si": 0.01, "Hf": 0.0, "Ag": 0.55, "Sc": 0.03}, "lowest_empty_state_shares": {"O": 0.4, "Si": 0.0, "Hf": 0.59, "Ag": 0.0, "Sc": 0.0}, "threshold_shift_V": -0.214, "largest_force_left_eV_per_angstrom": 0.112, "dopants": {"Ag": {"effective_coordination_number": 4.08, "oxygen_bond_angstrom": 2.369, "share_of_its_oxygens_on_Si": 0.12, "share_of_its_oxygens_on_Hf": 0.75}, "Sc": {"effective_coordination_number": 4.99, "oxygen_bond_angstrom": 2.084, "share_of_its_oxygens_on_Si": 0.25, "share_of_its_oxygens_on_Hf": 0.65}}, "Si_O_Si_bridges": 44, "oxygens_on_one_Si": 8, "O_O_bonds": 0}, "structure_from_the_learned_potentials": {"cell_angstrom": [10.5, 10.5, 29.0], "elements": "O O Si O O O O Si Si O O Si O O O Si O O Si Si Si O O Si O O O Si O O Si Si O O O O O Si Si O O O Si Si O O Si O O Si O O O O O O O O O Si O Si Si O O O O Si Si O O Si O Hf O Hf O Hf Hf O O Hf Hf O O O O Hf O O O O O O O Hf O Hf O Hf O Hf O O Hf O O Hf O O O Hf O Hf O O O O O Hf O O O Hf O O O O Hf Hf O Hf Hf Hf O O O Hf O O O O O Hf O O Ag Sc Sc O O O Sc Ag O O Sc Sc O O Sc O", "tags": "011101000101001110010010000011001100010010101110111010100001101011110111112211121121222211222112111112122111222222221111121112121221121222211222111111111111111111", "positions_angstrom": [[2.293, 9.936, 7.385], [7.752, 0.639, 10.419], [3.721, 6.811, 11.408], [3.024, 5.396, 10.953], [10.026, 10.475, 7.59], [9.242, 10.039, 13.906], [7.614, 9.796, 6.282], [3.198, 8.731, 6.791], [0.568, 2.601, 8.858], [0.446, 3.302, 14.598], [9.346, 1.275, 5.494], [3.837, 1.338, 11.385], [1.461, 1.271, 8.866], [9.196, 4.045, 5.625], [7.29, 4.923, 13.392], [6.39, 6.387, 9.949], [5.144, 0.504, 10.79], [6.15, 9.936, 8.437], [1.002, 10.329, 8.285], [7.66, 4.557, 11.889], [3.392, 6.002, 7.667], [3.493, 7.612, 7.944], [9.007, 5.455, 11.558], [0.441, 7.893, 5.991], [5.853, 1.203, 6.476], [0.282, 7.858, 7.632], [1.754, 5.787, 7.734], [6.083, 5.442, 6.933], [7.79, 7.215, 10.028], [3.625, 2.743, 10.555], [0.398, 6.431, 8.443], [9.341, 2.633, 6.414], [6.531, 5.021, 10.796], [4.503, 4.162, 13.663], [2.081, 8.043, 5.719], [0.166, 2.857, 7.316], [4.703, 9.292, 6.309], [3.02, 4.127, 9.933], [6.062, 10.117, 6.821], [10.09, 9.16, 5.41], [5.362, 6.233, 15.263], [6.029, 2.026, 8.936], [4.22, 5.64, 14.242], [9.2, 10.286, 6.185], [0.985, 9.479, 9.73], [1.479, 3.785, 9.503], [1.781, 9.384, 11.165], [9.614, 5.577, 7.847], [9.813, 1.384, 12.134], [4.399, 2.642, 14.232], [9.698, 2.408, 9.709], [6.267, 6.156, 8.376], [4.036, 6.646, 12.983], [4.55, 5.86, 6.466], [2.622, 0.271, 11.338], [10.116, 6.56, 5.479], [7.469, 5.895, 6.16], [5.995, 3.833, 6.937], [8.076, 2.392, 7.394], [6.292, 0.597, 9.636], [2.758, 8.08, 11.137], [9.087, 5.544, 6.27], [8.843, 1.843, 10.971], [3.85, 4.76, 8.637], [0.884, 9.177, 12.54], [9.21, 8.162, 11.798], [5.085, 7.134, 10.561], [9.169, 6.881, 10.819], [6.465, 2.39, 7.419], [7.869, 2.994, 11.571], [0.073, 6.729, 9.983], [9.913, 8.761, 13.146], [7.382, 7.422, 16.124], [8.194, 10.119, 19.128], [4.707, 0.469, 21.581], [8.199, 1.731, 23.16], [6.604, 0.714, 18.272], [1.248, 5.408, 19.31], [4.725, 0.229, 18.918], [6.445, 2.882, 23.589], [4.059, 2.064, 18.927], [8.549, 6.58, 19.584], [9.945, 4.317, 22.058], [1.349, 0.071, 18.126], [4.706, 5.719, 21.576], [9.952, 0.441, 23.534], [1.196, 0.475, 21.576], [4.701, 6.979, 23.157], [6.497, 8.236, 13.745], [4.13, 10.389, 17.122], [9.955, 8.132, 23.587], [8.202, 8.447, 21.774], [4.704, 8.446, 21.768], [6.514, 3.836, 20.025], [4.913, 7.741, 17.676], [4.7, 1.731, 23.16], [6.094, 9.353, 19.939], [4.761, 7.586, 19.711], [0.944, 2.893, 17.506], [10.414, 1.196, 17.199], [6.779, 10.101, 15.754], [1.197, 1.732, 23.159], [1.68, 8.224, 17.293], [1.196, 3.199, 21.767], [1.198, 6.982, 23.154], [3.208, 9.437, 19.88], [8.07, 8.202, 18.729], [1.738, 3.806, 15.896], [6.456, 0.441, 23.532], [4.699, 3.193, 21.765], [2.948, 5.689, 23.519], [9.952, 9.569, 22.06], [8.195, 5.725, 21.577], [2.948, 4.312, 22.055], [8.196, 3.198, 21.769], [1.191, 5.722, 21.574], [4.464, 5.158, 17.656], [6.71, 3.281, 17.504], [8.228, 5.359, 18.06], [8.136, 3.476, 18.912], [2.901, 4.315, 19.945], [2.949, 8.129, 23.585], [3.469, 8.324, 15.474], [6.933, 1.547, 16.334], [9.886, 4.495, 19.883], [6.45, 5.69, 23.533], [10.031, 9.633, 19.981], [6.449, 8.131, 23.59], [3.124, 6.818, 16.883], [6.455, 9.565, 22.063], [8.207, 0.474, 21.578], [1.288, 8.8, 19.185], [4.711, 3.858, 19.101], [6.448, 4.316, 22.06], [8.842, 1.745, 15.78], [9.947, 2.883, 23.587], [2.949, 0.44, 23.527], [8.201, 6.979, 23.161], [2.948, 2.881, 23.585], [3.226, 2.611, 15.348], [9.055, 1.715, 18.765], [1.201, 8.449, 21.763], [9.946, 5.691, 23.529], [2.952, 9.565, 22.06], [2.864, 5.546, 15.181], [5.778, 2.158, 14.894], [6.922, 9.737, 12.27], [8.523, 9.118, 15.672], [10.131, 1.528, 14.101], [0.864, 0.551, 15.499], [9.501, 7.648, 14.294], [6.304, 6.416, 19.476], [7.554, 6.691, 14.221], [1.702, 1.88, 19.675], [9.153, 10.018, 17.336], [1.595, 5.428, 17.361], [6.344, 6.126, 17.333], [5.503, 8.535, 15.495], [0.057, 7.068, 19.399], [4.086, 1.691, 12.939], [2.396, 9.895, 16.31], [2.795, 6.952, 19.291]]}, "structure_after_r2SCAN": {"cell_angstrom": [10.5, 10.5, 29.0], "elements": "O O Si O O O O Si Si O O Si O O O Si O O Si Si Si O O Si O O O Si O O Si Si O O O O O Si Si O O O Si Si O O Si O O Si O O O O O O O O O Si O Si Si O O O O Si Si O O Si O Hf O Hf O Hf Hf O O Hf Hf O O O O Hf O O O O O O O Hf O Hf O Hf O Hf O O Hf O O Hf O O O Hf O Hf O O O O O Hf O O O Hf O O O O Hf Hf O Hf Hf Hf O O O Hf O O O O O Hf O O Ag Sc Sc O O O Sc Ag O O Sc Sc O O Sc O", "tags": "011101000101001110010010000011001100010010101110111010100001101011110111112211121121222211222112111112122111222222221111121112121221121222211222111111111111111111", "positions_angstrom": [[2.293, 9.936, 7.385], [7.754, 0.607, 10.388], [3.794, 6.804, 11.332], [3.038, 5.404, 10.93], [10.026, 10.475, 7.59], [9.453, 9.939, 13.935], [7.614, 9.796, 6.282], [3.198, 8.731, 6.791], [0.568, 2.601, 8.858], [0.714, 3.23, 14.359], [9.346, 1.275, 5.494], [3.851, 1.321, 11.35], [1.461, 1.271, 8.866], [9.196, 4.045, 5.625], [7.369, 4.896, 13.33], [6.455, 6.35, 9.935], [5.126, 0.477, 10.74], [6.15, 9.936, 8.437], [1.002, 10.329, 8.285], [7.719, 4.486, 11.84], [3.392, 6.002, 7.667], [3.493, 7.612, 7.944], [9.082, 5.35, 11.486], [0.441, 7.893, 5.991], [5.853, 1.203, 6.476], [0.282, 7.858, 7.632], [1.754, 5.787, 7.734], [6.083, 5.442, 6.933], [7.859, 7.166, 10.031], [3.621, 2.737, 10.55], [0.398, 6.431, 8.443], [9.341, 2.633, 6.414], [6.598, 4.961, 10.746], [4.722, 4.088, 13.486], [2.081, 8.043, 5.719], [0.166, 2.857, 7.316], [4.703, 9.292, 6.309], [3.02, 4.124, 9.929], [6.062, 10.117, 6.821], [10.09, 9.16, 5.41], [5.554, 6.153, 15.11], [6.029, 2.026, 8.936], [4.445, 5.569, 14.067], [9.2, 10.286, 6.185], [1.002, 9.458, 9.708], [1.477, 3.783, 9.506], [1.849, 9.354, 11.106], [9.614, 5.577, 7.847], [9.85, 1.231, 12.032], [4.624, 2.592, 14.123], [9.689, 2.416, 9.689], [6.267, 6.156, 8.376], [4.209, 6.618, 12.87], [4.55, 5.86, 6.466], [2.623, 0.27, 11.316], [10.116, 6.56, 5.479], [7.469, 5.895, 6.16], [5.995, 3.833, 6.937], [8.076, 2.392, 7.394], [6.286, 0.589, 9.622], [2.854, 8.082, 11.044], [9.087, 5.544, 6.27], [8.865, 1.781, 10.93], [3.85, 4.76, 8.637], [0.993, 9.078, 12.48], [9.262, 8.037, 11.866], [5.154, 7.114, 10.496], [9.229, 6.811, 10.82], [6.465, 2.39, 7.419], [7.912, 2.913, 11.59], [0.134, 6.713, 9.99], [10.068, 8.661, 13.149], [7.559, 7.328, 15.961], [8.508, 10.082, 18.938], [5.032, 0.346, 21.3], [8.524, 1.608, 22.879], [6.923, 0.701, 18.088], [1.533, 5.259, 19.038], [5.062, 0.068, 18.625], [6.77, 2.759, 23.308], [4.362, 1.885, 18.636], [8.837, 6.55, 19.293], [10.27, 4.193, 21.777], [1.707, 0.009, 17.909], [5.032, 5.596, 21.295], [10.277, 0.317, 23.254], [1.521, 0.351, 21.296], [5.026, 6.855, 22.876], [6.651, 8.243, 13.637], [4.546, 10.226, 16.788], [10.28, 8.008, 23.306], [8.528, 8.324, 21.493], [5.029, 8.322, 21.488], [6.816, 3.76, 19.756], [5.165, 7.643, 17.455], [5.025, 1.608, 22.879], [6.437, 9.248, 19.672], [5.03, 7.434, 19.461], [1.2, 2.91, 17.345], [10.751, 1.162, 17.034], [7.125, 10.041, 15.669], [1.522, 1.608, 22.878], [1.934, 8.168, 17.053], [1.521, 3.075, 21.487], [1.524, 6.859, 22.873], [3.552, 9.297, 19.602], [8.438, 8.172, 18.392], [1.958, 3.781, 15.686], [6.781, 0.317, 23.251], [5.024, 3.07, 21.484], [3.274, 5.566, 23.239], [10.277, 9.445, 21.78], [8.52, 5.601, 21.296], [3.273, 4.189, 21.774], [8.522, 3.074, 21.489], [1.516, 5.599, 21.293], [4.7, 5.084, 17.468], [6.915, 3.264, 17.29], [8.537, 5.291, 17.793], [8.447, 3.421, 18.668], [3.218, 4.18, 19.661], [3.274, 8.006, 23.305], [3.693, 8.249, 15.259], [7.226, 1.497, 16.13], [10.181, 4.374, 19.619], [6.775, 5.566, 23.252], [10.355, 9.532, 19.727], [6.774, 8.007, 23.31], [3.368, 6.742, 16.653], [6.78, 9.441, 21.782], [8.532, 0.35, 21.298], [1.594, 8.682, 18.943], [5.035, 3.678, 18.789], [6.773, 4.192, 21.779], [9.137, 1.774, 15.644], [10.272, 2.76, 23.306], [3.274, 0.316, 23.247], [8.526, 6.856, 22.88], [3.273, 2.757, 23.304], [3.516, 2.616, 15.301], [9.356, 1.66, 18.587], [1.527, 8.325, 21.482], [10.271, 5.567, 23.249], [3.278, 9.441, 21.78], [3.078, 5.471, 14.974], [6.031, 2.068, 14.692], [7.169, 9.797, 12.275], [8.802, 8.944, 15.7], [10.364, 1.452, 13.966], [1.171, 0.535, 15.315], [9.737, 7.531, 14.291], [6.649, 6.371, 19.217], [7.722, 6.697, 14.047], [2.084, 1.781, 19.444], [9.52, 10.028, 17.175], [1.8, 5.413, 17.096], [6.595, 5.949, 17.077], [5.712, 8.563, 15.438], [0.363, 6.95, 19.157], [4.159, 1.62, 12.902], [2.681, 9.831, 16.081], [3.054, 6.839, 19.034]]}, "run_times": ["melt and quench of 2 cells with the learned potential PET-MAD, 64 runs (162 atoms): 1,986 to 4,595 s each on 4 vCPUs (AMD EPYC, Intel Xeon).", "r²SCAN relaxation, 125 runs (162 atoms): 136 to 668 s each on 16 vCPUs (AMD EPYC, Intel Xeon).", "HSE06 single point, 4 runs (162 atoms): 524 to 683 s each on 16 vCPUs (AMD EPYC)."]}